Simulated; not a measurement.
{"formula": "Rh2ZnIn2", "space_group": "Immm", "property": "optical response and colour of a metal", "method": {"name": "r²SCAN", "program": "dft", "known_error": "In our tests on 21 metals, its reflectance near 633 nm missed the measured one by 4 percentage points in the median, but by 19 to 28 in copper, TiN and AuAl₂, and in an earlier test by 38 in VN."}, "notes": ["The spectrum is that of independent particles, without local fields or spin–orbit coupling. The free electrons' damping isn't calculated, but taken as 0.1 eV. The transitions between bands are smeared by 0.1 eV, and their lifetimes, which would smooth peaks and dips, are left out.", "A reflectance is a flat surface's at normal incidence, and the colour is that of its mirror reflection in daylight. They and ε are means over polarisations. The film is free-standing and has that mean ε, and the sunlight is AM1.5G. The sphere is far smaller than the wavelength, and a value for a range is a mean over photon energy.", "The lowest plasmon is taken as the first energy at which ε₁ rises through zero with an ε₂ under 2, or under 5 if that zero is sharp. The strongest peak of energy loss can lie far higher. Over 8 eV ε₁ often grazes zero, so the plasmon can be many eV wide, and another zero could have counted. Its energy hasn't been tested against measurement."], "values": {"unscreened_plasma_energy_of_free_electrons_eV": 5.74, "least_unscreened_plasma_energy_over_polarisations_eV": 4.14, "polarisation_of_plasmon_and_onset": "along c", "lowest_plasmon_eV": 13.26, "interband_onset_eV": null, "reflectance_percent": {"450 nm": 44, "550 nm": 54, "633 nm": 57, "650 nm": 57}, "permittivity_at_633_nm": {"ε1": -5.3, "ε2": 14}, "interband_ε2": {"0.5 eV": 37, "0.75 eV": 24, "1 eV": 27, "1.25 eV": 20, "1.5 eV": 18, "2 eV": 14, "3 eV": 7.6, "5 eV": 11}, "plasmonic_quality_−ε1/ε2_at_633_nm": 0.36, "colour_CIELAB": {"L*": 78, "a*": -1, "b*": 10, "C*": 10}, "sunlight_absorbed_by_an_opaque_piece_percent": 41, "daylight_through_a_10_nm_film_percent": 36, "width_of_hyperbolic_range_eV": 0.0, "absorption_of_a_small_sphere_in_water_um2_per_um3": {"400 to 700 nm": 23, "700 to 1350 nm": 6.0}, "mean_interband_ε2_from_800_to_2500_nm": 24}, "structure": {"cell": {"a": 3.907, "b": 5.803, "c": 7.605}, "sites": [["Rh", "4g", 0, 0.2657, 0], ["Zn", "2b", 0, 0.5, 0.5], ["In", "4i", 0, 0, 0.2995]], "relaxed_in": "r²SCAN", "starting_structure": "a calculated one from the Alexandria database"}, "ground_state": {"method": "r²SCAN", "program": "dft", "energy_above_hull_meV_per_atom": 47, "magnetic_order": "none"}, "notes_on_the_results": {"notes": ["The free electrons' plasma energy is 5.74 eV (6.3 along a, 4.1 along b and 6.5 along c). The plasmon is given for light polarised along c, where the crystal conducts best. That polarisation's ε₁ first rises through zero at 3.16 eV, but with an ε₂ of 7.9 that is too damped to count as a plasmon. The lowest zero that is sharp, or has little loss, is the plasmon at 13.26 eV.", "Up to 8 eV, the mean ε₂ of the transitions between bands has local peaks of 38 at 0.5 eV and 12 at 4.6 eV. For light polarised along c, the ε₂ of the transitions between bands is already over 1 at 0.3 eV, the lowest energy that is looked at, so no onset is given. A clear window, in which it stays under 1 just above the plasmon, is looked for only where the plasmon lies under 5 eV.", "At 633 nm, by axis, ε is −11 + 13i along a, 3.2 + 12i along b and −7.8 + 18i along c. Depending on the polarisation, it reflects 68% along a, 41% along b and 62% along c, a contrast of 27 points.", "Between 0.5 and 5 eV, a small sphere of it in water absorbs with its most prominent peak at 3.06 eV, where its cross-section for each volume is 34 μm² per μm³ and ε is −1.2 + 6.1i for the polarisation that absorbs most. By 5 eV that cross-section has risen further, to 49. The sphere's plasmon needs ε₁ near −3.5 and a small ε₂.", "From 0.96 eV to 3.21 eV, ε₁ is negative for one polarisation and positive for another, and that is the widest of several such stretches. But to count as hyperbolic it has to be larger in size than ε₂ in both, and no such range is 0.05 eV wide. Within that stretch it comes nearest at 2.73 eV, where ε is −3.7 + 7.1i along a, 4.7 + 9.1i along b and −2.6 + 8.7i along c."]}, "run_times": {"this_property": ["r²SCAN single point with independent-particle optics (5 atoms, 768 k-points, 384-point k-mesh for the optics, 75 bands, k·p interpolation between the k-points): 70 s on 4 vCPUs (AMD EPYC)."]}}